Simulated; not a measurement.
{"formula": "AgTe", "space_group": "Pnma", "property": "an insulator's quasiparticle gap, as photoemission measures it", "method": {"name": "G₀W₀, starting from the crystal as relaxed in r²SCAN+rVV10", "program": "dft", "settings": {"start": "HSE06"}, "as_run": ["G₀W₀ from HSE06, by the DFT code, on the structure that r²SCAN+rVV10 relaxed in the DFT code, with the screening's full dependence on frequency and without spin–orbit coupling or phonons."], "by_quantity": ["band gap, least direct gap: G₀W₀ from HSE06"], "in_general": "One step of many-body perturbation theory corrects a starting functional's band edges for screened exchange and correlation. Excitons, phonons and spin–orbit coupling, which usually lower absorption edges, are left out. Started from r²SCAN it averaged 0.1 eV above 24 simple solids' measured gaps, and started from HSE06 0.3, scattering by 0.2. From r²SCAN, shallow filled d levels left gaps too narrow, by 1.4 eV in CuCl and 0.5 in ZnO, probably partly because our basis is incomplete. The DFT code calculates the quasiparticle levels. Our own scripts extrapolate them in plane waves and k-points, interpolate the corrections onto the crystal's denser bands, and for heavy atoms may estimate spin–orbit coupling from its effect in r²SCAN."}, "notes": ["G₀W₀ from HSE06, by the DFT code, on the structure that r²SCAN+rVV10 relaxed in the DFT code, with the screening's full dependence on frequency and without spin–orbit coupling or phonons."], "caution": "Some of these results are doubtful; see the notes after them.", "values": {"band_gap_by_G₀W₀_from_HSE06_in_eV": 0.89, "least_direct_gap_by_G₀W₀_from_HSE06_in_eV": 0.92, "excess_of_the_least_direct_gap_over_the_band_gap_by_G₀W₀_from_HSE06_in_eV": 0.03}, "structure": {"cell": {"a": 19.889, "b": 8.942, "c": 4.656}, "sites": [["Ag", "4c", 0.0579, 0.25, 0.2106], ["Ag", "4c", 0.3457, 0.25, 0.2152], ["Ag", "8d", 0.0688, 0.0039, 0.6088], ["Te", "4c", 0.2402, 0.25, 0.8106], ["Te", "4c", 0.4747, 0.25, 0.7989], ["Te", "8d", 0.1586, 0.0227, 0.069]], "relaxed_in": "r²SCAN+rVV10", "starting_structure": "a measured one from the Crystallography Open Database"}, "notes_on_the_results": {"notes": ["Band gap by G₀W₀: 0.89 eV, indirect, from a point near k = (0, 0, 0.11) to Γ. At their nearest, the two edges' k-points lie 0.15 Å⁻¹ apart. The least direct gap is 0.92 eV, at Γ. Here k is in the reciprocal axes of the conventional cell.", "In HSE06, G₀W₀'s two edge states lie 0.84 eV apart. With bare exact exchange in place of HSE06's exchange and correlation they would lie 5.1 eV apart, so screening takes back 4.2 eV. The quasiparticles' weights Z are 0.77 at the top and 0.78 at the bottom.", "Convergence: 8 k-points, with the screening and the empty bands cut off at 100 eV, give an unconverged 0.86 eV. Extrapolating the mesh, from 4 and 8 points, changes that by +0.02 eV. Extrapolating the basis, by runs with harder PAW files and cutoffs of up to 260 eV on a coarser mesh, from r²SCAN, and by a remainder that is fitted to higher cutoffs in small cells, changes it by +0.02 eV. An edge lies between the mesh's points, where the correction is interpolated. The numerical error is about ±0.06 eV, mostly from the basis."], "on_the_method": {"caveats": ["An edge lies between the mesh's points, where the correction is interpolated. The numerical error is about ±0.06 eV, mostly from the basis."], "uncertainty_of_the_calculation": {"band gap": "0.06 eV"}}}, "run_times": {"this_calculation": ["G₀W₀@HSE06 quasiparticle energies with their ground state (32 atoms, 4 k-points, 2,161 bands, 100 eV screening cutoff): 2.4 min on 16 vCPUs (AMD EPYC).", "G₀W₀@HSE06 quasiparticle energies with their ground state (32 atoms, 8 k-points, 2,161 bands, 100 eV screening cutoff): 2.9 min on 60 vCPUs (AMD EPYC).", "G₀W₀@r²SCAN quasiparticle energies with their ground state, 2 runs (32 atoms, 2 k-points): 48 s (2,161 bands, 100 eV screening cutoff) and 3.6 min (2,303 bands, 105 eV screening cutoff) on 16 vCPUs (Intel Xeon).", "G₀W₀@r²SCAN quasiparticle energies with their ground state, 2 runs (32 atoms, 2 k-points): 3.1 min (4,266 bands, 165 eV screening cutoff) and 11 min (8,164 bands, 260 eV screening cutoff) on 60 vCPUs (AMD EPYC).", "r²SCAN+rVV10 single point with band energies (32 atoms, 30 k-points, bands at 2 k-points): 20 s on 16 vCPUs (Intel Xeon).", "r²SCAN single point (32 atoms, 12 k-points): 37 s on 4 vCPUs (Intel Xeon).", "r²SCAN single point (32 atoms, 48 k-points): 31 s on 16 vCPUs (Intel Xeon).", "r²SCAN single point with band energies, 3 runs (32 atoms, 30 k-points): from 21 s (bands at 2 k-points) to 41 s (bands at 52 k-points) on 16 vCPUs, summing to 97 s.", "r²SCAN+SOC single point with band energies (32 atoms, 20 k-points, with a search for the band edges over many further k-points): 63 s on 16 vCPUs (AMD EPYC).", "Together these used 19 vCPU-hours."]}}